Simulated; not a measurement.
{"formula": "HgCd3F8", "space_group": "Pm-3m", "property": "electric field gradients and quadrupole couplings", "method": {"name": "r²SCAN", "program": "dft", "known_error": "In our tests on 74 crystals, 83 quadrupole couplings of various elements lay typically 10% from the measured ones, and within 25% four times in five, though small ones can be far off."}, "notes": ["The gradients are for atoms at rest. Vzz is the tensor's principal value of largest size.", "Spin–orbit coupling is left out, which can move the gradients at and beside Hg. In our tests it moved some heavy elements' by next to nothing, and Bi's in Bi₂Se₃ by over half.", "The remaining notes are on the crystal's structure and ground state.", "The gap of a halide in r²SCAN is typically 25 to 35% too narrow, by our tests.", "With spin–orbit coupling a gap in r²SCAN is usually too narrow, so it needn't be nearer the real one than the gap without."], "structure": {"cell": {"a": 5.429}, "sites": [["Hg", "1a", 0, 0, 0], ["Cd", "3c", 0, 0.5, 0.5], ["F", "8g", 0.2539, 0.2539, 0.2539]], "relaxed_in": "r²SCAN", "starting_structure": "a calculated one from the Alexandria database"}, "values": {"sites": {"Hg": {"Vzz_1e21_V_per_m2": 0.0}, "Cd": {"Vzz_1e21_V_per_m2": -0.84, "asymmetry": 0.0, "Vzz_axis": "along ⟨100⟩"}, "F": {"Vzz_1e21_V_per_m2": 0.58, "asymmetry": 0.0}}}, "ground_state": {"method": "r²SCAN", "program": "dft", "energy_above_hull_meV_per_atom": 2, "magnetic_order": "none"}, "notes_on_the_results": {"notes": ["Among the atoms of Cd, Vzz lies along 3 different directions."]}, "run_times": {"this_property": ["r²SCAN single point with electric field gradients (12 atoms, 256 k-points): 12 s on 4 vCPUs (Intel Xeon)."]}}